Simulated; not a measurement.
{"film": "amorphous In–Zn oxide (In:Zn = 5:1)", "defect": "an oxygen vacancy", "series": "Oxygen vacancies in amorphous In–Zn oxide (In:Zn = 5:1), from site to site", "method": "Plane-wave PAW DFT in our DFT code, at the one k-point (¼, ¼, ¼) and at the film's own fixed lattice. r²SCAN found the structures, with the middle of a smooth cutoff at 330 eV in the searches and then at 540 eV. HSE06, DD-PBE0 and HISS are single points at those structures, at 510 eV. DD-PBE0 has 1/ε∞ = 0.244 of exact exchange, by the film's calculated ε∞, and HISS is a double range-separated hybrid. An even number of electrons was relaxed without spin, and then tested for a lower magnetic state in r²SCAN, but in the hybrids only at saddles with a narrow gap. \"HSE06, relaxed\" is no single point, but has each structure converged again in HSE06. At each charge DFT relaxed starting structures about the site, and for a full shell that stayed there a learned potential proposed more. The lowest form at the site was taken, which needn't be the lowest in the cell. Where hops were searched, it then settled, step by step, into any lower minimum that it reaches with its electrons kept, either over less than 0.2 eV or, if that minimum is no hop away, by a way no higher than its lowest hop. Values are for the settled form unless they say otherwise. A vacancy lies at that O site of the perfect film which is left over when all O are matched to those by the least movement, so it can move while trapped electrons stay on some of the same metals. An ionised one often settles at another site, and its main level then includes that move. Annealing, which wasn't done, would let an ionised one find lower sites and the glass close up further about it, and so raise its levels. A formation energy has the Fermi level at the conduction edge, counts O from ½O₂ and H from ½H₂ at rest, and has Kumagai and Oba's correction for a charge's images. A level (q/q′) is the Fermi level at which those charges tie. Levels are counted from the same method's conduction edge in the perfect cell, with its atoms at rest, so a negative one is in the gap and a positive one in the band. That edge is at Γ, from a 2×2×2 mesh. Electrons that spread over more than a quarter of the atoms are the band's, and give no value. Atoms' shares and charges, lengths and harmonic wavenumbers are r²SCAN's. A free energy adds the ideal gas and three modes for each atom that comes or goes, and no other change in the film's vibrations or edges. To see whether the glass itself had relaxed, each full shell's form was undone, with any missing O put back in the best of up to 25 holes. A form one hop away wasn't, and may include such a gain. It's the end of one of the lowest few hops, and others may end lower. In, Ga and Zn count as bonded to O within 2.65, 2.35 and 2.5 Å, and to H within 2.45, 2.2 and 2.25. A bond to O is broken or made if it passes that by 0.15 Å on both sides. Coordinates are in Å from the O, the vacant site, the H or the middle of two H.", "film's_making": "The film is modelled by 7 cubic, periodic and stoichiometric cells of 174 atoms, with no surface and no hydrogen of their own. A learned potential cooled each from a melt, at 30 K/ps from 1,900 to 700 K, at no pressure. Most compositions were cooled more slowly, but those like this one then tend to crystallise. 1 more of this film's cells was dropped for beginning to crystallise. r²SCAN relaxed the cells to zero pressure, though a cube keeps a shear stress of about 1 GPa, and aged them: it put a vacancy (neutral, and +2) or a proton at each O, or a hydride beside each metal atom, relaxed, undid that and relaxed again, and kept any form that was over 0.04 eV lower with no O–O or metal–metal bond. A wider search can still find lower ones. A sputtered or ALD film isn't made so, and its structure may differ.", "known_errors": "At 34 sites r²SCAN's search was repeated with twice the effort and another seed. Of their 60 forms, 49 kept their energy within 0.05 eV. Seven came out lower, by up to 0.4 eV (about 30% of r²SCAN's gap), and four higher, by up to 0.75. Forms in five compositions were relaxed again in cells eight times as large, in r²SCAN at the lower cutoff and with no new search. Some bare vacancies then gave their electrons to the band, and fell by 0.4 to 1.5 eV (30% of r²SCAN's gap or more), so the small cell can hold forms that a film wouldn't. They were all three neutral ones whose filled level lay within 0.3 eV of the conduction edge, three of 13 from there to 0.7, and seven of nine at +1 within 0.6, but none of 13 deeper forms. With electrons kept at the defect, 39 levels moved by 0.05 eV (root mean square; 4% of that gap), and 81 formation energies by 0.06, but 20 others, in which more than five atoms move over 0.5 Å, by 0.18 (15%). At the same structures, 16 r²SCAN levels differed in VASP by 0.04 eV, and 40 formation energies by 0.07 (root mean squares; 3 and 5% of the gap). From each method's conduction edge, 29 levels lay on average 0.57 eV higher in r²SCAN than in the RPA with G₀W₀'s edge, and 0.40 higher in HSE06 (19 and 14% of G₀W₀'s gap). DD-PBE0's and HISS's differed from the RPA's by 2 and 5% of it (root mean squares), though their gaps are 17% wider. Where the ionised vacancy barely stays at its site, how far it settles depends on the search. ", "lab_check": "We found no measured thermodynamic level or formation energy of this defect in an amorphous film, so those and their trends with composition are unchecked. In crystalline ZnO, each method makes the vacancy deep, with no stable +1 charge, as is observed. Its filled level's depth there was 32% (1.0 eV) less than its absorption peak's energy in HSE06, which misses our bar of 0.8 eV, and 9 to 11% less in DD-PBE0 and HISS. With no bar set, 53 neutral vacancies' filled levels in amorphous InGaZnO₄ were compared with the mean optical depths of states in two sorts of transistor, which were put down to vacancies only by comparison with DFT. On average HSE06's were 17 and 31% too shallow, DD-PBE0's 36 and 13% too deep, and HISS's within 15%. HSE06's gap of amorphous InGaZnO₄ is 21% under measured ones, and DD-PBE0's and HISS's are 8 to 9% over.", "cell": {"atoms": "In60 Zn12 O102", "side_Å": 13.26, "film's_density_g/cm³": 6.63}, "site": "cell 7, site 167 (In3Zn), an O that was chosen at random, apart from its cell's others", "that_O_in_the_perfect_film": {"its_metals_(and_how_many_O_each_has)": "Zn at 2.05 Å (5 O), In at 2.18 Å (6 O), In at 2.19 Å (5 O), In at 2.23 Å (6 O)", "Bader_charge_e": -1.28, "electron's_potential_energy_over_the_mean_at_O_eV": 0.2, "atoms_within_3.5_Å_xyz": "O 0.00 0.00 0.00; Zn -2.03 0.02 0.28; In 0.97 0.43 1.91; In 0.27 1.95 -0.94; In 0.50 -2.04 -0.75; O -1.49 -2.23 0.11; O 2.13 1.66 0.15; O -0.70 1.63 2.15; O -2.12 1.32 -1.34; O 2.28 -1.23 -1.68; O -0.61 -1.82 -2.59; O 0.52 1.49 -2.92; In -1.74 -0.15 -2.84; O -0.14 -1.11 3.16; O -2.60 -0.33 2.16"}, "cell's_gap_eV": {"r²SCAN": 0.7, "HSE06": 1.76, "DD-PBE0": 2.39, "HISS": 2.64, "HSE06, relaxed": 1.83}, "calculated_static_permittivity_in_the_correction": 15.4, "charges": [{"charge": "+2", "starting_structures": "28, of which 2 went to another place or bonding", "film's_change": {"furthest_move": "Zn by 1.24 Å", "move_over_0.5_Å": "1 Zn and 1 O", "bonds_broken": "1 Zn–O", "bonds_made": "1 In–O and 1 Zn–O"}, "atoms_within_3.5_Å_xyz": "O -1.35 1.02 -1.00; Zn -2.06 0.17 0.51; O -1.28 -1.89 0.28; In 1.05 0.56 2.11; O 1.92 1.50 0.18; In 0.53 -2.36 -0.70; In 0.42 2.25 -1.17; O -0.77 1.49 1.96; O 2.13 -1.33 -1.60; In -1.47 -0.10 -2.74; O -0.77 -2.05 -2.41; O 0.52 1.31 -3.03; O -0.13 -1.04 3.22; In 3.34 0.01 -0.71", "formation_energy_eV": {"r²SCAN": 1.14, "HSE06": 1.12, "DD-PBE0": 1.7, "HISS": 2.02, "HSE06, relaxed": 1.2}, "of_which_the_images'_correction_in_r²SCAN_eV": 0.28, "to_add_for_a_free_energy_eV": {"for its O, against 0.2 bar of O₂": {"100 °C": -0.39}}}, {"charge": "+1", "starting_structures": "1, of which 1 gave electrons to the conduction band", "no_form": "r²SCAN found none here, and the hybrids weren't tried."}, {"charge": "0", "starting_structures": "58, of which 52 gave electrons to the conduction band and 6 went to another place or bonding", "no_form": "r²SCAN found none here, and the hybrids weren't tried."}], "level_(+2/0)_from_the_conduction_edge_eV": "None was found: in r²SCAN no starting structure held further electrons at the defect while that stayed at its site, so there it's a shallow donor.", "note_on_the_runs": "A run of rough relaxations has up to four, with the time of all and the steps of the longest.", "run_times": ["rough r²SCAN relaxations of a search, in our DFT code, 22 runs (173 to 174 atoms): 66 to 783 s each on 8 vCPUs (AMD EPYC).", "relaxations with a learned potential, and not DFT (173 atoms): 7 s on one shared H100.", "rough r²SCAN relaxations of a search, in our DFT code, 10 runs (173 atoms): 262 to 1,707 s each on 4 vCPUs (AMD EPYC, Intel Xeon).", "r²SCAN relaxation and single point, in our DFT code, 2 runs (173 to 174 atoms): 200 to 306 s each on 8 vCPUs (AMD EPYC).", "single points in HSE06, DD-PBE0, HISS, with the search for lower states, in our DFT code, 2 runs (173 to 174 atoms): 37 to 43 s each on one H200.", "HSE06 relaxation and single point, in our DFT code, 2 runs (173 to 174 atoms): 20 to 25 s each on one H200.", "the molecule O₂ in each method, in our DFT code (2 atoms): 76 s on one H200.", "r²SCAN force constants by finite differences, in our DFT code (174 atoms): 281 s on 8 vCPUs (AMD EPYC).", "rough r²SCAN relaxations of a search, in our DFT code (174 atoms): 8 s on one H200.", "r²SCAN relaxation and single point, in our DFT code (174 atoms): 17 s on one H200.", "single points in r²SCAN, HSE06, DD-PBE0, HISS, with the search for lower states, in our DFT code (174 atoms): 135 s on one H200.", "single points in HSE06, with the search for lower states, in our DFT code (174 atoms): 39 s on one H200."]}